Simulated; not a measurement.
{"formula": "InNbO3", "space_group": "R-3", "property": "Seebeck coefficient against doping and temperature", "of": {"carriers": "electrons"}, "method": {"name": "Boltzmann equation at a constant relaxation time, on HSE06's bands with spin–orbit coupling, as our own script fitted them to its levels and r²SCAN's", "program": "The DFT code and BoltzTraP2 26.3.1", "known_error": "In our only tests with gaps over 1 eV in r²SCAN, on three oxides and TiCoSb, whose gaps reach 2.2 eV, it fell short of all 14 measured coefficients, typically by a third."}, "notes": ["BoltzTraP2 interpolated the bands from 390 k-points that symmetry leaves distinct, and misses further points near the edges by about 1 meV.", "Each mass is that of one parabolic band with as many electrons and the same conductivity or Seebeck coefficient.", "The values without an axis are for grains of all orientations side by side.", "While one sign of carrier conducts, the coefficient depends on how the relaxation time changes with energy, and not on its length. The second set of values has scattering in proportion to the density of states, which in doped crystals missed measurements by more, nearly always falling short, and sometimes had the wrong sign.", "Doping only moves the Fermi level in the static crystal's bands, which is crude at 10²¹ per cm³. Phonon drag and polarons are left out, and whether the crystal can be so doped or so heated isn't calculated.", "The remaining notes are on the crystal's structure and ground state.", "The gap of an oxide of Zn, Cd, In or tetravalent Sn in r²SCAN is often half the real one."], "caution": "Some of these results are doubtful; see the notes after them.", "values": {"net_doping_per_cm3": [1e+18, 1e+19, 1e+20, 1e+21], "seebeck_coefficient_microvolt_per_K": {"300 K": [-718, -520, -322, -128], "600 K": [-770, -571, -373, -173], "900 K": [-796, -600, -401, -202]}, "seebeck_coefficient_with_scattering_by_density_of_states_microvolt_per_K": {"300 K": [-684, -486, -292, -119], "600 K": [-756, -557, -360, -163], "900 K": [-732, -587, -389, -190]}, "seebeck_coefficient_by_axis_microvolt_per_K": {"a": {"300 K": [-724, -525, -328, -134], "600 K": [-776, -578, -379, -180], "900 K": [-802, -606, -408, -208]}, "c": {"300 K": [-710, -512, -314, -118], "600 K": [-759, -560, -362, -161], "900 K": [-784, -587, -389, -189]}}, "conductivity_over_relaxation_time_1e18_per_ohm_m_s": {"300 K": [0.021, 0.21, 2.1, 19], "600 K": [0.017, 0.17, 1.7, 15], "900 K": [0.013, 0.13, 1.3, 12]}, "conductivity_over_relaxation_time_by_axis_1e18_per_ohm_m_s": {"a": {"300 K": [0.019, 0.19, 1.9, 18], "600 K": [0.016, 0.16, 1.6, 15], "900 K": [0.013, 0.13, 1.3, 12]}, "c": {"300 K": [0.025, 0.25, 2.4, 21], "600 K": [0.018, 0.18, 1.8, 16], "900 K": [0.014, 0.14, 1.4, 12]}}, "undoped_seebeck_coefficient_microvolt_per_K": {"900 K": 451}, "undoped_seebeck_coefficient_with_scattering_by_density_of_states_microvolt_per_K": {"900 K": 832}, "undoped_seebeck_coefficient_by_axis_microvolt_per_K": {"a": {"900 K": 506}, "c": {"900 K": 290}}, "undoped_conductivity_over_relaxation_time_1e18_per_ohm_m_s": {"900 K": 0.001}, "undoped_conductivity_over_relaxation_time_by_axis_1e18_per_ohm_m_s": {"a": {"900 K": 0.0011}, "c": {"900 K": 0.00077}}, "undoped_carriers_of_each_sign_per_cm3": {"900 K": 1.7e+16}, "fermi_level_above_the_conduction_band_bottom_eV": {"300 K": [-0.16, -0.1, -0.03, 0.04], "600 K": [-0.36, -0.24, -0.12, 0.01], "900 K": [-0.59, -0.41, -0.23, -0.03]}, "conductivity_mass_in_electron_masses": {"300 K": [1.3, 1.3, 1.3, 1.5], "600 K": [1.7, 1.7, 1.7, 1.9], "900 K": [2.1, 2.1, 2.1, 2.3]}, "seebeck_mass_in_electron_masses": {"300 K": [5.7, 5.7, 5.6, 4.9], "600 K": [4.2, 4.2, 4.2, 3.8], "900 K": [3.5, 3.5, 3.5, 3.3]}, "highest_power_factor_over_relaxation_time_1e10_W_per_m_K2_s": {"300 K": 35, "600 K": 46, "900 K": 50}, "doping_at_that_power_factor_per_cm3": {"300 K": 5e+20, "600 K": 8e+20, "900 K": 1e+21}, "seebeck_coefficient_at_that_power_factor_microvolt_per_K": {"300 K": -179, "600 K": -190, "900 K": -202}, "gap_of_these_bands_eV": 1.53}, "structure": {"cell": {"a": 5.294, "c": 21.86}, "sites": [["In", "6c", 0, 0, 0.1156], ["Nb", "6c", 0, 0, 0.3419], ["O", "18f", 0.003, 0.375, 0.95]], "relaxed_in": "r²SCAN", "starting_structure": "a calculated one from the Open Quantum Materials Database"}, "ground_state": {"method": "r²SCAN", "program": "dft", "energy_above_hull_meV_per_atom": 61, "magnetic_order": "none"}, "notes_on_the_results": {"notes": ["The bands are r²SCAN's, corrected by a fit to HSE06's own levels at 45 k-points. Near the edges the fit misses a point that is left out of it by about 2 meV, on average.", "The bands have a gap of 1.53 eV, against a gap of 1.09 eV in r²SCAN with spin–orbit coupling.", "Within 0.3 eV of their bottom, the conduction bands have minima at a point near k = (0.52, −0.5, 0.06) (6 valleys) and at a point near k = (0.54, −0.2, 0.81) (6 valleys, 0.19 eV higher). Here k is in the reciprocal axes of the conventional cell. Valleys with a barrier of under 15 meV between them count as one.", "At 900 K and light doping, the undoped crystal's own electrons and holes shrink the second set's values, which then hang on the gap.", "The undoped values hang on the gap, and the coefficient above all on the assumption that electrons and holes have the same relaxation time. At 900 K they hold only for a perfect crystal, since a real one's defects can outnumber so few carriers. At 900 K the coefficient can be tens of μV/K off, since the sums count no state over 18 kT from the Fermi level. At 300 and 600 K the gap is too wide for the sums to give them.", "The highest power factor is sought among the dopings of 10¹⁷ to 10²¹ per cm³ that give the coefficient the carriers' own sign, and leave the Fermi level within 0.5 eV of the gap. At 900 K it is still rising at one of those limits.", "The remaining notes are on the crystal's structure and ground state.", "The crystal's relaxation moved far from the starting structure."]}, "run_times": {"this_property": ["r²SCAN+SOC single point with band energies, 6 runs (10 atoms, 81 k-points): from 6 s (bands at 5 k-points) to 23 s (bands at 132 k-points) on 16 vCPUs, summing to 88 s.", "Gaussian-process model of a hybrid's correction to the bands, 3 runs: 2 s each on 4 vCPUs, summing to 6 s.", "HSE06+SOC single point with band energies, 2 runs (10 atoms, 25 k-points, light settings): 91 s (bands at 18 k-points) and 1.8 min (bands at 22 k-points) on 16 vCPUs (AMD EPYC).", "BoltzTraP2, band interpolation and Boltzmann transport (10 atoms, 6 bands, 390 irreducible k-points): 6 s on 4 vCPUs (Intel Xeon).", "BoltzTraP2, band interpolation and search for valleys (10 atoms, 6 bands, 390 irreducible k-points): 3 s on 4 vCPUs (Intel Xeon).", "Together these used 77 vCPU-minutes."]}}